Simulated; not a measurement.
{"formula": "ZrCl3", "space_group": "P6_3/mcm", "property": "relaxed structure and ground state", "method": {"name": "PBE0", "program": "dft", "in_general": "The crystal is relaxed with density functional theory in a plane-wave PAW code, using PBE0, a hybrid functional with a quarter of exact exchange, with spin. DFT starts from a learned potential's guess (PET-MAD or PET-OMat) where that lies near the starting structure, and from the starting structure too where the guess goes far. A few collinear magnetic orders are tried wherever a moment survives, and the relaxation keeps the starting symmetry unless such an order lowers it. All this is at 0 K, for perfectly ordered crystals, without zero-point energy, spin–orbit coupling, a Hubbard U or long-range dispersion forces. Here r²SCAN relaxes each crystal first and searches its magnetic orders. PBE0 then relaxes it again on a coarser k-mesh, and its energy is corrected to the usual mesh by the change that r²SCAN shows between the two. In HSE06, where we tested it, that leaves an error of about 2 meV per atom in an insulator, and up to 20 in a metal. Where both functionals give a crystal no moments and a gap of over 0.15 eV, and r²SCAN shows that the coarser mesh displaces its structure, that is corrected in the same way.", "caveats": ["This is the usual hexagonal ZrCl₃. We have no sound measured structure of a monoclinic one."]}, "caution": "Some of these results are doubtful; see the notes after them.", "structure": {"cell": {"a": 7.164, "c": 6.095}, "sites": [["Zr", "2b", 0, 0, 0], ["Cl", "6g", 0.2843, 0, 0.25]], "relaxed_in": "PBE0", "starting_structure": "a calculated one from the Materials Project", "before_relaxation": {"space_group": "P6_3/mcm", "cell": {"a": 6.536, "c": 6.049}, "sites": [["Zr", "2b", 0, 0, 0], ["Cl", "6g", 0.3141, 0, 0.25]]}}, "values": {"volume_Å3_per_atom": 33.86, "density_g_per_cm3": 2.42, "formation_energy_eV_per_atom": -1.96, "band_gap_eV": 1.89, "least_direct_gap_eV": 1.93, "magnetic_order": "antiferromagnetic", "net_spin_moment_μB_per_formula_unit": 0.0, "largest_atomic_spin_moment_μB": 0.27}, "notes_on_the_results": {"notes": ["Relaxed ZrCl₃: space group P6_3/mcm, 8 atoms in the primitive cell, 33.86 Å³ per atom, 2.42 g/cm³", "Neighbours: Zr has 6 Cl at 2.54 Å and 2 Zr at 3.05 Å [ZrCl₆ octahedron]. Cl has 2 Zr at 2.54 Å (74° apart).", "The strongest bonds, judged by their lengths, form chains, and the shortest contact between those is Cl–Cl at 4.34 Å.", "Formation energy: −1.960 eV per atom, from hcp Zr (space group P6_3/mmc) and Cl₂ molecules.", "Magnetism: undecided, since PBE0 can't rank its best parallel and opposed orders. The results here are for the one that is antiferromagnetic, with no net moment. Spins are opposed in all of the Zr–Zr pairs at 3.05 Å. The spins form alternating (001) layers, 3.0 Å apart. The moments within atomic spheres, whose radii are about 0.4 of each atom's shortest bond and so grow with it, are Zr ±0.27 μB. r²SCAN's lowest order has no gap, so the orders were also searched in r²SCAN with a U, and its best with opposed spins was then relaxed in PBE0, as were parallel spins. In PBE0 it lies 35 meV per Zr below them, give or take 80 on these k-meshes, which is too little to rank them. The order that can't be ranked against this one has a net moment. Only one of the two has a gap, so they may differ in the state of their orbitals and not just in the coupling of their spins. So that difference isn't given as the energy between orders.", "r²SCAN had relaxed the crystal to 28.43 Å³ per atom.", "Band gap (PBE0): 1.89 eV, indirect, from H to A. The least direct gap is 1.93 eV, at H. On this structure r²SCAN's gap is 0.43 eV, from L to M, and its least direct gap is 0.50 eV."], "on_the_method": {"caveats": ["Its layers, chains or molecules are all but unbound in this functional, so its volume probably depends on where the relaxation stopped."]}}, "run_times": {"this_calculation": ["r²SCAN single point, 14 runs: from 3 s (8 atoms, 5×5×5 k-mesh, light settings) to 11 s (8 atoms, 392 k-points, spin-polarised) on 4 vCPUs (AMD EPYC), summing to 85 s.", "r²SCAN single point, 5 runs (spin-polarised): from 6 s (16 atoms, 90 k-points, light settings) to 10 s (8 atoms, 392 k-points) on 16 vCPUs (AMD EPYC), summing to 42 s.", "r²SCAN relaxation, 2 runs (8 atoms, spin-polarised): 6 s (6×6×6 k-mesh, 6 steps) and 10 s (8×8×8 k-mesh, 5 steps) on 16 vCPUs (AMD EPYC).", "r²SCAN+U single point, 16 runs: from 3 s (8 atoms, 5×5×5 k-mesh, light settings) to 14 s (16 atoms, 75 k-points, spin-polarised, light settings) on 4 vCPUs (AMD EPYC), summing to 1.8 min.", "r²SCAN+U single point, 4 runs (16 atoms, spin-polarised, light settings): from 6 s (90 k-points) to 23 s (108 k-points) on 16 vCPUs (AMD EPYC), summing to 48 s.", "r²SCAN+U search for the lowest filling of the orbitals, 2 runs (8 atoms, 3×3×3 k-mesh, spin-polarised, light settings): 5 to 28 s each on 4 vCPUs (AMD EPYC).", "PBE0 single point (8 atoms, 4×4×4 k-mesh, spin-polarised): 54 s on 16 vCPUs (AMD EPYC).", "PBE0 single point, 3 runs (8 atoms, spin-polarised): from 14 s (36 k-points) to 41 s (4×4×4 k-mesh) on 16 vCPUs (AMD EPYC), summing to 87 s.", "PBE0 relaxation, 2 runs (8 atoms, 4×4×4 k-mesh, spin-polarised): 36 s (2 steps) and 4.1 min (11 steps) on 16 vCPUs (AMD EPYC).", "PBE0 relaxation, 2 runs (8 atoms, 4×4×4 k-mesh, spin-polarised): 2.3 min (2 steps) and 4.3 min (9 steps) on 16 vCPUs (AMD EPYC).", "r²SCAN single point with band energies, 6 runs (8 atoms, 392 k-points, spin-polarised): from 7 s (bands at 6 k-points) to 18 s (bands at 83 k-points) on 16 vCPUs (AMD EPYC), summing to 66 s.", "PBE0 single point with band energies (8 atoms, 36 k-points, bands at 6 k-points, spin-polarised): 26 s on 16 vCPUs (AMD EPYC).", "Together these used 4.8 vCPU-hours."]}}